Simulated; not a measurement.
{"formula": "Ca2IrGe3", "space_group": "Fmmm", "property": "Bader charges", "method": {"name": "r²SCAN, with Bader's analysis of the density", "program": "our DFT code", "known_error": "In our tests on over 100 crystals, our DFT code's and VASP's mean charges of an element differed by 0.01 e in the median, and by about 0.3 e at most, in perchlorates, where our DFT code's match a calculation with all the electrons."}, "notes": ["Sites are numbered by element in the order of the structure's list, and are given only where an element's atoms differ by 0.05 e or more.", "A Bader charge is not an oxidation state: in a salt it's usually smaller, and in an alloy it also counts how the atoms share the space.", "Our own script averages the atoms' charges, and gives any maximum of the density on a bond between two like atoms of a non-metal or metalloid to those atoms.", "Electrons between the atoms, as in an electride, count as an atom's unless the density has a maximum there.", "The values leave out spin–orbit coupling."], "structure": {"cell": {"a": 8.431, "b": 8.698, "c": 14.551}, "sites": [["Ca", "8f", 0.25, 0.25, 0.25], ["Ca", "8h", 0, 0.2409, 0], ["Ir", "8i", 0, 0, 0.1659], ["Ge", "8i", 0, 0, 0.3282], ["Ge", "16n", 0.2446, 0, 0.0857]], "relaxed_in": "r²SCAN", "starting_structure": "a calculated one from the Alexandria database"}, "values": {"mean_charges_e": {"Ca": 1.44, "Ir": -1.41, "Ge": -0.49}, "charges_of_unlike_sites_e": {"Ge1": -0.43, "Ge2": -0.52}, "mean_basin_volumes_Å3": {"Ca": 14.3, "Ir": 30.1, "Ge": 24.9}}, "ground_state": {"method": "r²SCAN", "program": "our DFT code", "energy_above_hull_meV_per_atom": 66, "magnetic_order": "none"}, "run_times": {"this_property": ["Our DFT code, r²SCAN single point with Bader charges (12 atoms, 360 k-points): 12 s on 16 vCPUs (AMD EPYC)."]}}